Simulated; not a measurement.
{"formula": "Ca2(C2O4)Cl2·2H2O", "space_group": "C2/m", "property": "point defect", "of": {"defect": "H vacancy"}, "method": {"name": "r²SCAN supercell at one k-point, searched from several starting structures in PBEsol, corrected for its size, and set against HSE06's band edges", "program": "VASP 6.6.1, with our DFT code for the band edges and the permittivity, and pydefect 0.10.1 for the correction"}, "notes": ["Charges from +3 to −1 were calculated, in a supercell of 64 atoms whose images lie 9.8 Å apart. There, at one mean-value k-point, away from Γ, VASP relaxed nine defect structures with PBEsol, and then, with r²SCAN, the best at each charge that the defect held. A relaxation stops, often at its first step in the second functional, once it is predicted to gain under 4 meV more in the first or 8 meV in the second, and that gain is counted. One that runs out of steps may have up to 50 meV left. The size correction (after Kumagai and Oba) uses a static permittivity of 5.9 to 6.7 by axis.", "The remaining notes are on the crystal's structure and ground state.", "The gap in r²SCAN is typically 20 to 30% too narrow, by our tests."], "caution": "Some of these results are doubtful; see the notes after them.", "values": {"host_band_gap_eV": 5.26, "stable_charges": [1, 0, -1], "transition_levels": [{"charges": "+1/0", "above_valence_band_eV": 1.3, "below_conduction_band_eV": 3.96}, {"charges": "0/-1", "above_valence_band_eV": 1.89, "below_conduction_band_eV": 3.36}], "formation_energy_with_fermi_level_at_valence_band_top_eV": {"+1": 1.16, "0": 2.46, "-1": 4.35}, "formation_energy_with_fermi_level_in_mid_gap_eV": 1.73, "growth_for_these_energies": {"chemical_potentials_from_elements_at_0_K_eV": {"H": -0.57}, "in_equilibrium_with": ["elemental C", "solid CO₂ from the Materials Project", "solid CaCO₃ from the Materials Project", "solid CaCl₂·4H₂O from the Materials Project", "solid CaCl₂·2H₂O (structure by analogy)"]}, "unpaired_electrons": {"+1": 0, "0": 1, "-1": 0}, "capture_of_a_carrier": {"charge_before": 0, "captures": "electron", "zero_phonon_line_eV": 3.37, "relaxation_energy_eV": 1.51, "mean_phonon_energy_meV": 84, "huang_rhys_factor": 18.0, "classical_barrier_to_nonradiative_capture_eV": 0.57, "emission_peak_if_radiative_eV": 1.86, "emission_width_at_300_K_eV": 0.87}}, "structure": {"cell": {"a": 9.779, "b": 7.346, "c": 6.931, "beta": 130.84}, "sites": [["Ca", "4i", 0.1364, 0, 0.8866], ["H", "8j", 0.0903, 0.2722, 0.5282], ["C", "4g", 0, 0.3942, 0], ["O", "4h", 0, 0.1895, 0.5], ["O", "8j", 0.1108, 0.3178, 0.9916], ["Cl", "4i", 0.2362, 0, 0.3784]], "relaxed_in": "r²SCAN", "starting_structure": "a measured one from the Crystallography Open Database"}, "ground_state": {"method": "r²SCAN", "program": "our DFT code", "energy_above_hull_meV_per_atom": 2, "magnetic_order": "none"}, "notes_on_the_results": {"notes": ["Aligned by the mean electrostatic potential, HSE06's valence-band top lies 0.71 eV below r²SCAN's, and its conduction-band bottom 0.50 eV above r²SCAN's, whose gap is 4.06 eV with the supercell's settings. Unless it is said below, a deep level stays put while those edges move, so its depth changes by that edge's shift.", "At a charge of +1, one Cl atom nearby moves 1.1 Å towards the site, and then has 1 O at 1.68 Å. At a charge of 0, with one unpaired electron and 75% of the atoms' spin on one O, its nearest O (at first 0.98 Å away) moves about 0.4 Å outwards. At a charge of −1, its nearest O (at first 0.98 Å away) moves about 0.25 Å outwards.", "By these energies the crystal can't form from Cl₂, H₂ and O₂ at 1000 K and 1 bar (−1.20 eV for Cl, −0.71 eV for H and −1.10 eV for O), so, of the growths that its competing phases allow, the one that needs the least of those gases is taken, whether or not it is the best. These energies put the crystal 2 meV per atom above its competing phases of other formulas, which is within the functional's error, so it is taken as level with them, which narrows the chemical potentials' range or fixes them.", "At a charge of 0 the defect can capture an electron from the conduction-band bottom, which frees 3.37 eV. The atoms then move, by 3.3 amu^½ Å in mass-weighted distance, and give 1.51 eV to phonons, so the emission peaks at 1.86 eV. Of that relaxation, 0.46 eV is the correction for the cell's size, mostly for the ions' polarisation beyond it. The motion and its forces are only those within the cell. By the forces that set off that motion, the phonons' mean energy is 84 meV, and so the Huang–Rhys factor is 18. That makes the band 0.84 eV wide at half its height in the cold, and 0.87 eV at 300 K. The two states' parabolas cross 0.57 eV up, which is the classical barrier to capture without light. Any error in HSE06's gap passes into these energies. Stiff modes rule the phonons' mean energy, so the Huang–Rhys factor is a lower bound. The electron is taken from its band's edge, though by this method it first traps itself in this crystal, by perhaps 1.14 eV, which would lower the zero-phonon line by as much. In our tests in GaN, this method's emission peaks were 0.15 to 0.9 eV too low.", "With the Fermi level less than 0.90 eV below the conduction-band bottom its energy is below zero, so it would form until it had pushed the Fermi level back.", "By this method, the last hole at a charge of +1 is bound hardly more deeply, if at all, than one that traps itself in the perfect crystal, which gains 1.21 eV with its self-interaction avoided. So it may belong or pass to the host, and that charge may not be stable. Only the nearest neighbours are listed, so longer bonds may be left out. HSE06 often makes so wide a gap too narrow, by a few tenths of an eV or, in the widest, by over 2 eV, so levels may lie further from one edge or both than is given, and one just inside the true gap may be missed. The edges' error also passes into the formation energies of charged states, and of those with a shallow or localised carrier."], "on_the_method": {"known_error": "This sort of defect wasn't checked systematically, but donors' levels deeper than 0.1 eV were 0.4 eV from measured ones on average, and anion vacancies' 0.6 eV; formation energies were 0.5 eV off for Schottky and Frenkel pairs, nearly all in halides, and a like calculation of neutral oxygen vacancies was 0.8 eV off."}}, "run_times": {"this_property": ["Our DFT code, r²SCAN single point (16 atoms, 45 k-points): 8 s on 4 vCPUs (AMD EPYC).", "Our DFT code, HSE06 single point with band energies (16 atoms, 3×3×3 k-mesh, bands at 5 k-points): 40 s on 16 vCPUs (AMD EPYC).", "Our DFT code, r²SCAN single point with band energies (16 atoms, 100 k-points, bands at 4 k-points): 12 s on 4 vCPUs (AMD EPYC).", "Our DFT code, r²SCAN DFPT Γ-point phonons, permittivity and Born charges with their ground state (16 atoms, 45 k-points, further k-points of its own for the field's response): 18 s on 16 vCPUs (AMD EPYC).", "pydefect, finite-size charge corrections, 11 runs: 2 to 3 s each on 4 vCPUs, summing to 23 s.", "Its runs, timed or not, include those on the perfect crystal, and any on an element, but not those behind its hull of competing phases."]}}